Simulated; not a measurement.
{"property": "hyperfine couplings of a paramagnetic defect, as ESR and ENDOR would see them", "host": "orthorhombic Si₂N₂O", "formula": "Si2N2O", "defect": "Al on a site of Si next to O on a site of N", "symbol": "Al_Si–O_N", "charge": 1, "spin_S": "1/2", "method": "Every coupling is calculated by DFT, and not measured, in the plane-wave PAW program VASP 6.6.1 (a patched build), with the tensors as in Szász, Hornos, Marsman and Gali (Phys. Rev. B 88, 075202). Each is under its method's name: the screened hybrid HSE06; DD-PBE0, an unscreened hybrid with a share of 1/ε∞ = 0.311 of exact exchange (with ε∞ from r²SCAN in our DFT code); the meta-GGA r²SCAN; or the GGA PBEsol. With less exact exchange a trapped carrier tends to spread further. The cell has 160 sites, on r²SCAN's lattice from our DFT code, with the Γ point alone, a cutoff of 400 eV and the PAW files Al_GW, N, O and Si_GW. The starting structure and the spin came from an earlier search over sites, shapes and spins, in r²SCAN and HSE06 in our DFT code. HSE06 relaxed it at that spin, aiming at forces under 0.05 eV/Å. Each method was then made self-consistent at that one structure and spin, from HSE06's orbitals. The contact term includes VASP's perturbative term for the core's polarisation at N and O, which VASP finds with a GGA's potential in every method. It leaves out the frozen core's polarisation at Al and Si. The calculation is scalar-relativistic, with no spin–orbit coupling, and so has no g shift and no orbital term. It has no vibrations either. Nuclear spins, moments and abundances are from EasySpin's table, after Stone (IAEA INDC(NDS)-0658 and 0650).", "lab_check": "For nuclei other than transition-metal guests' own, the method passed its check against 73 measured couplings of 45 centres: HSE06's median error in a coupling's size was 7%, with 65 within 30%. DD-PBE0's was 7%, r²SCAN's 10% and PBEsol's 19%. HSE06's median error in 16 measured quadrupole couplings' sizes was 8%, and 58 of 71 centres had the point group of their source's model. Signs weren't checked, and many of the measured values were read from abstracts or from others' tables. Another 8 measured centres have no finished calculation.", "known_error": "In tests in HSE06 on a few centres, the largest coupling of the atom with the most spin changed by up to 7% in a cell twice as large (5 centres, in SiC, AlN, Si₃N₄ and HfO₂), by up to 3% with a higher cutoff and finer grids (9 centres), and by under 1% when relaxed further (10). In the first two of those tests, weaker couplings changed by up to 11% and 6%. All of those were at the Γ point. For five more centres in smaller cells of InGaZnO₄, In₂O₃ and ZnO, three of them at a mean-value point, the higher cutoff and finer grids changed none by over 4%. In narrower gaps the spin reaches further, and the errors are larger: for Se⁺ in Si, in PBEsol, 512 sites on a mesh changed the nearest Si's coupling by about 20%, and a weaker one by over a factor of two. Each PAW file was tested on a few small radicals or free ions, against all-electron X2C in PySCF in the same functional, with the coupling's operator by our own code. Each isotope below has VASP's error in a for the worst test with s-like spin, and for the worst with pure p or d spin, whose a comes from polarisation alone, where there was such a test. Those errors are percentages of the all-electron HSE06 value, and a positive one lies on the side away from zero. With p or d spin, much of r²SCAN's and PBEsol's difference from HSE06 in a is this error in the core's treatment, so b and the atoms' spins compare the functionals more fairly. The field gradients weren't tested in that way. Quadrupole couplings of B, Zn, Ga, Ge and In may be somewhat off. Searching 61 defects again, with three times the random moves, found a lower state at 7 of their 183 stable charges (4%).", "definitions": "Couplings are for H = S·A·I, with the state's whole spin S, and include the sign of the isotope's magnetic moment. The isotropic part a is the contact term. The axial part b is half of the dipolar principal value of largest size, so an axial tensor has a + 2b along its axis and a − b across it. At g = 2, 28.0 MHz splits a line by 1 mT. Vzz is the electric field gradient's principal value of largest size, and η is |Vxx − Vyy|/|Vzz|. In the methods other than HSE06, b and Vzz are from the principal values whose axes lie nearest to HSE06's. An atom's spin is the net spin, in electrons, of all the space that is nearer to it than to any other atom, so a vacancy's is shared among its neighbours. The parts by angular momentum are those within its PAW sphere, which misses much of a diffuse orbital and can take in some of a neighbour's. Places are in Å from the defect's middle. They and the axes are in the Cartesian frame of the primitive cell below. A small v is a vacancy.", "notes": ["The quadrupole coupling of Al may be somewhat too small, through its PAW file."], "structure_in_HSE06": {"in_words": "One Al lies on a 4-fold site of Si, with 2 O at 1.67 to 1.85 Å and 2 N at 1.78 to 1.90 Å. One O lies on a 3-fold site of N, with 2 Si at 1.73 Å and 1 Al at 1.85 Å. Those two atoms are 1.85 Å apart.", "atoms_as_element_x_y_z_spin": ["Al 0.25 0.14 0.88 -0.01", "O -0.25 -0.14 -0.88 0.00", "O 1.88 0.39 1.09 0.01", "Si -1.15 1.15 -1.59 0.00", "Si 0.19 -1.67 -1.59 0.00", "N -0.86 1.30 1.68 0.06", "N -0.25 -1.51 1.66 0.76"]}, "spin_on_all_atoms_by_element": {"HSE06": {"Al": -0.01, "N": 0.94, "O": 0.08, "Si": -0.01}, "DD-PBE0": {"Al": -0.01, "N": 0.94, "O": 0.07, "Si": -0.01}, "r²SCAN": {"Al": -0.01, "N": 0.92, "O": 0.11, "Si": -0.02}, "PBEsol": {"Al": 0.0, "N": 0.87, "O": 0.14, "Si": 0.0}}, "isotopes": {"²⁷Al": {"I": "5/2", "γ/2π_MHz/T": 11.103, "Q_barn": 0.1466, "natural_abundance_percent": 100.0, "tests_on_radicals": {"with s-like spin": {"all_electron_a_in_HSE06_MHz": 640, "VASP's_error_percent": {"HSE06": -1, "r²SCAN": -5, "PBEsol": 0}}, "with pure p spin": {"all_electron_a_in_HSE06_MHz": -118, "VASP's_error_percent": {"HSE06": 4, "r²SCAN": 11, "PBEsol": -4}}, "VASP's_error_in_b_in_HSE06_percent": 0}}, "¹⁷O": {"I": "5/2", "γ/2π_MHz/T": -5.774, "Q_barn": -0.0256, "natural_abundance_percent": 0.038, "tests_on_radicals": {"with s-like spin": {"all_electron_a_in_HSE06_MHz": -275, "VASP's_error_percent": {"HSE06": 3, "r²SCAN": 15, "PBEsol": 6}}, "with pure p spin": {"all_electron_a_in_HSE06_MHz": -58.8, "VASP's_error_percent": {"HSE06": 5, "r²SCAN": 69, "PBEsol": 19}}, "VASP's_error_in_b_in_HSE06_percent": 2}}, "¹⁴N": {"I": "1", "γ/2π_MHz/T": 3.078, "Q_barn": 0.02044, "natural_abundance_percent": 99.632, "tests_on_radicals": {"with s-like spin": {"all_electron_a_in_HSE06_MHz": 127, "VASP's_error_percent": {"HSE06": 2, "r²SCAN": 13, "PBEsol": 5}}, "with pure p spin": {"all_electron_a_in_HSE06_MHz": 26.2, "VASP's_error_percent": {"HSE06": 6, "r²SCAN": 67, "PBEsol": 22}}, "VASP's_error_in_b_in_HSE06_percent": 3}}, "²⁹Si": {"I": "1/2", "γ/2π_MHz/T": -8.465, "natural_abundance_percent": 4.6832, "tests_on_radicals": {"with s-like spin": {"all_electron_a_in_HSE06_MHz": -416, "VASP's_error_percent": {"HSE06": 1, "r²SCAN": -5, "PBEsol": 2}}, "with pure p spin": {"all_electron_a_in_HSE06_MHz": -145, "VASP's_error_percent": {"HSE06": 3, "r²SCAN": -15, "PBEsol": 8}}, "VASP's_error_in_b_in_HSE06_percent": -1}}}, "about_the_shells": "No symmetry was imposed on the runs. The approximate point group has those of the crystal's operations that keep the nearby atoms within 0.07 Å (0.2 Å in a flexible network, if its bonds match), and the main spins and their couplings within 15%, in HSE06 or on a mesh if one was run. Spins and tensors are averaged over it, since the supercell and its k-point often have less symmetry than the defect. Where they split like nuclei by more than that, the group found is too low. A shell is the nuclei of one element that lie about as far from the defect's middle and whose principal values match within about 5% of the largest, by symmetry or by chance. Its values are their mean, and its place, neighbours and axis are those of one of them. Only the defect's own atoms, those with the most spin and the most strongly coupled are given, and none that lies nearly as close to the defect's image in the next cell. The values are for one frozen structure, whose spin can be gathered on fewer atoms than ESR finds. A real centre that hops or tunnels between like distortions shows their average, and one on another of the host's sites may differ.", "approximate_point_group": "C1", "shells": [{"nucleus": "²⁷Al", "count": 1, "role": "the defect's own", "place_Å": "0.25 0.14 0.88", "from_the_nearest_atom_with_the_most_spin_Å": 1.9, "neighbours": "2 O at 1.67 to 1.85 Å and 2 N at 1.78 to 1.90 Å", "spin_on_each_atom": {"HSE06": -0.005, "DD-PBE0": -0.005, "r²SCAN": -0.007, "PBEsol": -0.003}, "spin_in_its_sphere_in_HSE06": {"s": -0.003, "p": -0.006, "d": 0.001}, "isotropic_a_MHz": {"HSE06": -26.7, "DD-PBE0": -27.8, "r²SCAN": -23.7, "PBEsol": -15.9}, "axial_b_MHz": {"HSE06": 0.72, "DD-PBE0": 0.73, "r²SCAN": 0.5, "PBEsol": 0.4}, "principal_values_in_HSE06_MHz": [-27.8, -27.0, -25.2], "axis_of_b_in_HSE06": "0.27 0.74 -0.62", "quadrupole_coupling_eQVzz/h_MHz": {"HSE06": -14.7, "DD-PBE0": -15.0, "r²SCAN": -13.6, "PBEsol": -13.1}, "η_in_HSE06": 0.79}, {"nucleus": "¹⁷O", "count": 1, "role": "the defect's own", "place_Å": "-0.25 -0.14 -0.88", "from_the_nearest_atom_with_the_most_spin_Å": 2.89, "neighbours": "2 Si at 1.73 Å and 1 Al at 1.85 Å", "spin_on_each_atom": {"HSE06": -0.002, "DD-PBE0": -0.002, "r²SCAN": -0.002, "PBEsol": -0.001}, "spin_in_its_sphere_in_HSE06": {"p": -0.001}, "isotropic_a_MHz": {"HSE06": 1.22, "DD-PBE0": 1.25, "r²SCAN": 1.46, "PBEsol": 1.02}, "core's_part_of_a_in_HSE06_MHz": -0.12, "axial_b_MHz": {"HSE06": -0.21, "DD-PBE0": -0.21, "r²SCAN": -0.17, "PBEsol": -0.17}, "principal_values_in_HSE06_MHz": [1.5, 1.37, 0.79], "axis_of_b_in_HSE06": "0.10 -0.52 0.85", "quadrupole_coupling_eQVzz/h_MHz": {"HSE06": 5.23, "DD-PBE0": 5.25, "r²SCAN": 5.02, "PBEsol": 4.96}, "η_in_HSE06": 0.65}, {"nucleus": "¹⁴N", "count": 1, "role": "the one with the most spin in HSE06", "place_Å": "-0.25 -1.51 1.66", "neighbours": "2 Si at 1.76 to 1.78 Å and 1 Al at 1.90 Å", "spin_on_each_atom": {"HSE06": 0.757, "DD-PBE0": 0.807, "r²SCAN": 0.596, "PBEsol": 0.414}, "spin_in_its_sphere_in_HSE06": {"s": 0.018, "p": 0.489}, "isotropic_a_MHz": {"HSE06": 24.6, "DD-PBE0": 26.8, "r²SCAN": 35.5, "PBEsol": 9.46}, "core's_part_of_a_in_HSE06_MHz": -35.6, "axial_b_MHz": {"HSE06": 36.0, "DD-PBE0": 38.0, "r²SCAN": 29.0, "PBEsol": 19.2}, "principal_values_in_HSE06_MHz": [96.5, -11.5, -11.3], "axis_of_b_in_HSE06": "0.85 -0.48 -0.23", "quadrupole_coupling_eQVzz/h_MHz": {"HSE06": 4.35, "DD-PBE0": 4.74, "r²SCAN": 3.01, "PBEsol": 1.36}, "η_in_HSE06": 0.35}, {"nucleus": "²⁹Si", "count": 1, "place_Å": "-1.16 -2.80 0.87", "from_the_nearest_atom_with_the_most_spin_Å": 1.76, "neighbours": "1 O at 1.60 Å and 3 N at 1.70 to 1.76 Å", "spin_on_each_atom": {"HSE06": -0.006, "DD-PBE0": -0.006, "r²SCAN": -0.009, "PBEsol": -0.003}, "spin_in_its_sphere_in_HSE06": {"s": -0.003, "p": -0.009}, "isotropic_a_MHz": {"HSE06": 24.7, "DD-PBE0": 26.2, "r²SCAN": 21.7, "PBEsol": 14.0}, "axial_b_MHz": {"HSE06": -0.21, "DD-PBE0": -0.21, "r²SCAN": -0.28, "PBEsol": -0.11}, "principal_values_in_HSE06_MHz": [25.1, 24.8, 24.3], "axis_of_b_in_HSE06": "-0.24 -0.13 0.96"}, {"nucleus": "²⁹Si", "count": 1, "place_Å": "0.17 -1.64 3.38", "from_the_nearest_atom_with_the_most_spin_Å": 1.78, "neighbours": "1 O at 1.61 Å and 3 N at 1.70 to 1.78 Å", "spin_on_each_atom": {"HSE06": -0.004, "DD-PBE0": -0.003, "r²SCAN": -0.006, "PBEsol": -0.001}, "spin_in_its_sphere_in_HSE06": {"s": -0.003, "p": -0.008, "d": 0.002}, "isotropic_a_MHz": {"HSE06": 24.3, "DD-PBE0": 25.9, "r²SCAN": 21.5, "PBEsol": 14.6}, "axial_b_MHz": {"HSE06": 0.28, "DD-PBE0": 0.29, "r²SCAN": 0.23, "PBEsol": 0.1}, "principal_values_in_HSE06_MHz": [24.9, 24.1, 24.0], "axis_of_b_in_HSE06": "0.74 -0.22 -0.63"}, {"nucleus": "¹⁷O", "count": 1, "place_Å": "-2.69 -2.40 1.15", "from_the_nearest_atom_with_the_most_spin_Å": 2.65, "neighbours": "2 Si at 1.60 to 1.64 Å", "spin_on_each_atom": {"HSE06": 0.026, "DD-PBE0": 0.024, "r²SCAN": 0.028, "PBEsol": 0.026}, "spin_in_its_sphere_in_HSE06": {"s": 0.002, "p": 0.024}, "isotropic_a_MHz": {"HSE06": -10.9, "DD-PBE0": -12.2, "r²SCAN": -9.58, "PBEsol": -5.49}, "core's_part_of_a_in_HSE06_MHz": 3.88, "axial_b_MHz": {"HSE06": -5.08, "DD-PBE0": -4.75, "r²SCAN": -5.38, "PBEsol": -4.65}, "principal_values_in_HSE06_MHz": [-21.1, -5.85, -5.83], "axis_of_b_in_HSE06": "0.51 0.76 0.40", "quadrupole_coupling_eQVzz/h_MHz": {"HSE06": -5.13, "DD-PBE0": -5.22, "r²SCAN": -4.74, "PBEsol": -4.61}, "η_in_HSE06": 0.23}, {"nucleus": "¹⁷O", "count": 1, "place_Å": "1.75 -1.96 3.45", "from_the_nearest_atom_with_the_most_spin_Å": 2.72, "neighbours": "2 Si at 1.61 to 1.64 Å", "spin_on_each_atom": {"HSE06": 0.029, "DD-PBE0": 0.027, "r²SCAN": 0.032, "PBEsol": 0.03}, "spin_in_its_sphere_in_HSE06": {"s": 0.001, "p": 0.026}, "isotropic_a_MHz": {"HSE06": -3.44, "DD-PBE0": -4.12, "r²SCAN": -4.34, "PBEsol": -1.85}, "core's_part_of_a_in_HSE06_MHz": 4.45, "axial_b_MHz": {"HSE06": -5.6, "DD-PBE0": -5.23, "r²SCAN": -5.94, "PBEsol": -5.14}, "principal_values_in_HSE06_MHz": [-14.6, 2.22, 2.1], "axis_of_b_in_HSE06": "0.36 -0.13 0.92", "quadrupole_coupling_eQVzz/h_MHz": {"HSE06": -5.36, "DD-PBE0": -5.43, "r²SCAN": -5.04, "PBEsol": -4.99}, "η_in_HSE06": 0.2}, {"nucleus": "¹⁴N", "count": 1, "place_Å": "-0.86 1.30 1.68", "from_the_nearest_atom_with_the_most_spin_Å": 2.87, "neighbours": "2 Si at 1.70 to 1.71 Å and 1 Al at 1.78 Å", "spin_on_each_atom": {"HSE06": 0.057, "DD-PBE0": 0.045, "r²SCAN": 0.076, "PBEsol": 0.075}, "spin_in_its_sphere_in_HSE06": {"s": 0.003, "p": 0.041}, "isotropic_a_MHz": {"HSE06": 6.15, "DD-PBE0": 5.96, "r²SCAN": 7.65, "PBEsol": 4.44}, "core's_part_of_a_in_HSE06_MHz": -2.94, "axial_b_MHz": {"HSE06": 3.09, "DD-PBE0": 2.51, "r²SCAN": 3.94, "PBEsol": 3.6}, "principal_values_in_HSE06_MHz": [12.3, 3.14, 2.97], "axis_of_b_in_HSE06": "0.49 0.83 0.25", "quadrupole_coupling_eQVzz/h_MHz": {"HSE06": -1.41, "DD-PBE0": -1.49, "r²SCAN": -1.14, "PBEsol": -1.05}, "η_in_HSE06": 0.59}], "agreement_between_methods": {"about": "Each is against HSE06. The overlap is 1 − Σ|s − s′|/Σ(|s| + |s′|) over all atoms, and is 1 where their spins are the same. The counts and the mean are over the shells above that have a principal value of 5 MHz or more in HSE06, and the mean is of the changes' sizes, in the principal value whose axis lies nearest to that of HSE06's largest.", "DD-PBE0": {"overlap_of_the_atoms'_spins": 0.95, "shells_with_the_same_sign_of_a": "7 of 7", "same_strongest_shell": true, "mean_change_in_the_largest_principal_value_percent": 5}, "r²SCAN": {"overlap_of_the_atoms'_spins": 0.83, "shells_with_the_same_sign_of_a": "7 of 7", "same_strongest_shell": true, "mean_change_in_the_largest_principal_value_percent": 11}, "PBEsol": {"overlap_of_the_atoms'_spins": 0.66, "shells_with_the_same_sign_of_a": "7 of 7", "same_strongest_shell": true, "mean_change_in_the_largest_principal_value_percent": 33}}, "host_crystal": {"space_group": "Cmc2_1", "primitive_cell_Å": ["0.0000 0.0000 4.8559", "4.4423 2.7505 0.0000", "-4.4423 2.7505 0.0000"], "supercell_matrix": [[-2, 2, 1], [-2, -2, -1], [0, -2, 1]], "nearest_image_Å": 13.5}, "run_times": ["a rough start in PBEsol or PBEsol+U, an HSE06 relaxation, and the couplings in HSE06 and then in the three other methods, in VASP (160 atoms): 4,564 s on 16 vCPUs (Intel Xeon)."]}